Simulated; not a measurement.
{"formula": "MgRuTeO6", "space_group": "P4_2nm", "property": "band gap", "method": {"name": "HSE06, without phonons or spin–orbit coupling", "program": "dft", "known_error": "In our one test on a magnet of a 4d or 5d metal HSE06's gap was about 2 eV wider than the measured one, and in 44 magnetic insulators of 3d metals it missed by 0.7 eV on average."}, "notes": ["Whether the gap is direct is judged in the zone of the magnetic cell, which is twice as large as the crystal's primitive cell and folds its bands.", "Spin–orbit coupling, which is left out, may change this gap.", "The remaining notes are on the crystal's structure and ground state.", "The magnetic orders were compared without spin–orbit coupling, which is strong on Ru, and can change which is lowest.", "r²SCAN can choose the wrong magnetic order, or give one to a crystal that really has none."], "values": {"band_gap_eV": 2.44, "gap_type": "indirect", "least_direct_gap_eV": 2.5, "band_gap_with_spin_orbit_eV": null}, "structure": {"cell": {"a": 4.596, "c": 9.228}, "sites": [["Mg", "2a", 0, 0, 0], ["Ru", "2a", 0, 0, 0.3329], ["Te", "2a", 0, 0, 0.6661], ["O", "4c", 0.189, 0.189, 0.4996], ["O", "4c", 0.1971, 0.1971, 0.8248], ["O", "4c", 0.202, 0.202, 0.1661]], "relaxed_in": "r²SCAN", "starting_structure": "a calculated one from the Alexandria database"}, "ground_state": {"method": "r²SCAN", "program": "dft", "energy_above_hull_meV_per_atom": 0, "band_gap_eV": 0.97, "band_gap_with_spin_orbit_eV": 0.96, "magnetic_order": "antiferromagnetic"}, "notes_on_the_results": {"notes": ["HSE06 with spin–orbit coupling isn't set up here for magnets. The change that the coupling makes in r²SCAN would leave a gap of 2.43 eV, but what it does to this partly filled shell there needn't hold in HSE06."]}, "run_times": {"this_property": ["HSE06 single point with band energies (36 atoms, 32 k-points, bands at 8 k-points, spin-polarised): 4.0 min on 32 vCPUs (AMD EPYC)."]}}